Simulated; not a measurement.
{"formula": "CaIn15Sn4", "space_group": "P4/mmm", "property": "Bader charges", "method": {"name": "r²SCAN, with Bader's analysis of the density", "program": "our DFT code", "known_error": "In our tests on over 100 crystals, our DFT code's and VASP's mean charges of an element differed by 0.01 e in the median, and by about 0.3 e at most, in perchlorates, where our DFT code's match a calculation with all the electrons."}, "notes": ["Sites are numbered by element in the order of the structure's list, and are given only where an element's atoms differ by 0.05 e or more.", "A Bader charge is not an oxidation state: in a salt it's usually smaller, and in an alloy it also counts how the atoms share the space.", "Our own script averages the atoms' charges, and gives any maximum of the density on a bond between two like atoms of a non-metal or metalloid to those atoms.", "Electrons between the atoms, as in an electride, count as an atom's unless the density has a maximum there.", "The values leave out spin–orbit coupling.", "The remaining notes are on the crystal's structure and ground state.", "r²SCAN puts grey tin, the reference for Sn, about 0.1 eV per atom too far below white tin, the metal (against the real difference in Mehl et al., arXiv:2010.07168). So a metal's formation energy can be about 0.1 eV too high for each Sn atom, as our fit to measured intermetallics also finds, with a wide scatter. That changes its energy above the hull only where elemental Sn is a competing phase."], "structure": {"cell": {"a": 4.834, "c": 22.795}, "sites": [["Ca", "1a", 0, 0, 0], ["In", "1c", 0.5, 0.5, 0], ["In", "2e", 0, 0.5, 0.5], ["In", "2h", 0.5, 0.5, 0.204], ["In", "2h", 0.5, 0.5, 0.4022], ["In", "4i", 0, 0.5, 0.1002], ["In", "4i", 0, 0.5, 0.3001], ["Sn", "2g", 0, 0, 0.1894], ["Sn", "2g", 0, 0, 0.3971]], "relaxed_in": "r²SCAN", "starting_structure": "a calculated one from the Alexandria database"}, "values": {"mean_charges_e": {"Ca": 1.32, "In": -0.04, "Sn": -0.17}, "charges_of_unlike_sites_e": {"In1": -0.39, "In2": 0.07, "In3": 0.04, "In4": 0.05, "In5": -0.2, "In6": 0.06}, "mean_basin_volumes_Å3": {"Ca": 15.0, "In": 26.8, "Sn": 28.9}}, "ground_state": {"method": "r²SCAN", "program": "our DFT code", "energy_above_hull_meV_per_atom": 74, "magnetic_order": "none"}, "run_times": {"this_property": ["Our DFT code, r²SCAN single point with Bader charges (20 atoms, 392 k-points): 76 s on 16 vCPUs (Intel Xeon)."]}}